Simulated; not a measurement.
{"fragment": "CH2CH2I", "formula": "C2H4I", "covered_by": "(EtCp)*, 3 in the cell, or 1.9 a nm²", "abbreviations": {"EtCp": "ethylcyclopentadienyl, C7H9"}, "face": "Ru(0001)", "about": "Part of a network of reactions for the thermal atomic layer deposition of Ru on itself. The slab was cut from the crystal at rev-vdW-DF2's lattice (a = 2.711, c = 4.276 Å), and is 6.4 Å thick, with its lowest 50% of atoms held. In rev-vdW-DF2's tests of this slab with Cl, CO and an adatom, a finer k-mesh than the energies' moved an energy of adsorption by up to 0.01 eV (0.5%), a wider cell (where the site was the same) by 0.01 eV (0.6%), and more held layers by 0.07 eV (3.3%), where the percentages are of those energies' mean size.", "method": "Plane-wave PAW DFT in our DFT code. rev-vdW-DF2 made the structures and vibrations, from starts that learned potentials proposed, and r²SCAN+rVV10, optB88-vdW and RPBE are single points on those structures. optB88-vdW is close kin to rev-vdW-DF2, so their agreement shows little. RPBE has no dispersion, so it binds large fragments too weakly, to the slab and to each other. A star marks what is adsorbed. Energies are electronic, with no zero-point energy unless they say so. PET-MAD ran with D3 dispersion. The slab is Ru100, with its lowest 50 atoms held, in a cell of 1.59 nm² by 25 Å, with a dipole correction. Its k-mesh is 2×2 shifted for structures and 3×3 shifted for energies, which are extrapolated from a Gaussian smearing of 0.2 eV. Each energy had a search for lower electronic states. rev-vdW-DF2's also tested for a magnet, and the other methods have spin only where it found one. In a bond or a structure the slab's atoms are marked (s) and the layer's (l), and z is from the slab's highest atom under the layer alone. Atoms count as bonded within 1.22 times the sum of their covalent radii plus 0.1 Å, and hollows of different stacking aren't told apart. The layer's copies are spectators, and whatever the equation names is added to them. Every structure has that same count, which stay whole on the slab but are arranged anew, and its energy is taken against the layer alone, as its own search arranged it, which needn't be the lowest way. What is added can squeeze the spectators into the rest of a small cell, which can cost more than on a wide face at this coverage. Only a metal atom that is added, bare or in a complex, may bond to spectators, and not if one of its ligands is their like. Any other bond to one counts as another species, and so as another step. Whether such a layer would form, or last at a process's temperature, isn't tested here.", "the_layer_alone_in_rev-vdW-DF2": {"copies_by_their_bonds": {"C to 1 Ru (×4); C to 2 Ru": 2, "C to 1 Ru (×5)": 1}}, "known_errors": ["Against 9 binding energies of H, O and small molecules on Ru, Rh and Ir, derived from measurements, the mean absolute error was 0.33 eV (29% of the mean size) in rev-vdW-DF2, 0.49 (43%) in r²SCAN+rVV10, 0.33 (29%) in optB88-vdW and 0.29 (25%) in RPBE. In rev-vdW-DF2, all of them were too strong. RPBE's error is mostly that of NH₃ and two alkanes, which it binds too weakly or not at all. In rev-vdW-DF2, 7 differences between them of over 0.2 eV (0.61 on average) were 25% off, and 100% had the right sign. So rev-vdW-DF2 missed our pass mark (0.2 eV and 25%, with differences under 50% off and 85% right in sign). Trends between faces are barely tested. No measured case had a halogen, a precursor or a large ligand, or was on Mo or a compound.", "That check is of clean faces. Among spectators only two values were checked, water's binding among O on Ru and CO's barrier to burning among O on Rh (with 0.44 of a layer, against the measured 0.5), and the mean absolute error was 0.18 eV (20% of the mean size) in rev-vdW-DF2, 0.33 (37%) in r²SCAN+rVV10, 0.18 (21%) in optB88-vdW and 0.27 (30%) in RPBE. These are too few for a pass.", "A lower arrangement may exist. A fragment that is no step's reactant has seldom had such a start.", "Of 161 random states and tops on covered faces, a search twice as long from another seed found one lower by over 0.1 eV for 29 (18%), by 1.12 eV at most, and only a higher one for 25. It found one for 1 of the 2 that had none.", "In 14 random cases with no spin in the narrower cells, VASP's r²SCAN+rVV10 gave the saddles' heights over their two ends within 0.008 eV of this program's on average (1.0% of their mean size), and 0.04 eV at worst."], "search": "The learned potential PET-MAD relaxed 56 starts, and then 32 changes to the lowest. Some were set aside, as it broke up (12 starts). Another learned potential relaxed the lowest again. DFT relaxed 4 of the proposed structures.", "outcome": "No minimum was found in which it and the layer both stay whole, with no bond between them that would count as another species. In rev-vdW-DF2 the lowest of the starts that broke gave C2H4* + I*.", "run_times": ["a search for a fragment's layers with the learned potential PET-MAD (244 atoms): 4,527 s on 16 vCPUs (AMD EPYC).", "anneals by molecular dynamics, and relaxations with a learned potential, and not DFT (148 atoms): 138 s on one shared H100.", "relaxations with a learned potential, and not DFT, 2 runs (148 to 155 atoms): 2 to 3 s each on one shared H100.", "rev-vdW-DF2 relaxation of a slab in our DFT code, 8 runs (148 to 155 atoms): 525 to 1,779 s each on 16 vCPUs (AMD EPYC).", "rev-vdW-DF2 single point on a slab in our DFT code, with a search for lower electronic states, 3 runs (148 atoms): 71 to 922 s each on 16 vCPUs (AMD EPYC).", "a search for a fragment's poses with the learned potential PET-MAD (107 atoms): 1,117 s on 16 vCPUs (AMD EPYC).", "a search for a fragment's poses among spectators with the learned potential PET-MAD (155 atoms): 788 s on 16 vCPUs (AMD EPYC).", "r²SCAN+rVV10 single point on a slab in our DFT code, with a search for lower electronic states (148 atoms): 371 s on 16 vCPUs (AMD EPYC).", "optB88-vdW single point on a slab in our DFT code, with a search for lower electronic states (148 atoms): 160 s on 16 vCPUs (AMD EPYC).", "RPBE single point on a slab in our DFT code, with a search for lower electronic states (148 atoms): 97 s on 16 vCPUs (AMD EPYC)."]}